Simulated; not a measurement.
{"formula": "Ba2Au7Al", "space_group": "P-4m2", "property": "band gap", "method": {"name": "HSE06, without phonons or spin–orbit coupling", "program": "dft", "known_error": "In our tests HSE06 closed several narrow gaps, of up to 0.3 eV, and an optical one of 0.75 eV. A zero can also be false where the real crystal has a lower symmetry."}, "structure": {"cell": {"a": 4.6, "c": 11.416}, "sites": [["Ba", "2g", 0, 0.5, 0.2396], ["Au", "1a", 0, 0, 0], ["Au", "1b", 0.5, 0.5, 0], ["Au", "1c", 0.5, 0.5, 0.5], ["Au", "2g", 0, 0.5, 0.6228], ["Au", "2g", 0, 0.5, 0.8593], ["Al", "1d", 0, 0, 0.5]], "relaxed_in": "r²SCAN", "starting_structure": "a calculated one from the Alexandria database"}, "values": {"band_gap_eV": 0.0, "band_gap_with_spin_orbit_eV": null}, "ground_state": {"method": "r²SCAN", "program": "dft", "energy_above_hull_meV_per_atom": 111, "band_gap_eV": 0.0, "band_gap_with_spin_orbit_eV": 0.0, "magnetic_order": "none"}, "notes_on_the_results": {"notes": ["HSE06 with spin–orbit coupling wasn't run, since so plain a metal would have no gap with it either."]}, "run_times": {"this_property": ["HSE06 single point with band energies (10 atoms, 64 k-points, bands at 5 k-points): 52 s on 16 vCPUs (Intel Xeon)."]}}